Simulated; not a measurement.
{"formula": "PdCu2Zn4", "space_group": "I4/mmm", "property": "plasma frequency and Fermi velocity", "method": {"name": "r²SCAN", "program": "The DFT code and BoltzTraP2 26.3.1", "known_error": "In our tests on 28 metals, its plasma frequencies missed the measured ones by 13% in the median and were mostly too high, most of all in the magnets Fe and FeSn, at 1.7 and 2.6 times the measured."}, "notes": ["BoltzTraP2 interpolated the bands from 3610 irreducible k-points. The sums over the Fermi surface are at 300 K, without spin–orbit coupling. The plasma frequency is Drude's, unscreened. All electrons are taken to have one mean free path λ, which isn't calculated. Correlations that make electrons heavier are left out."], "structure": {"cell": {"a": 5.988, "c": 5.598}, "sites": [["Pd", "2a", 0, 0, 0], ["Cu", "4c", 0, 0.5, 0], ["Zn", "8f", 0.25, 0.25, 0.25]], "relaxed_in": "r²SCAN", "starting_structure": "a calculated one from the Alexandria database"}, "values": {"plasma_frequency_eV": 7.07, "rms_fermi_velocity_1e5_m_per_s": 9.6, "resistivity_times_mean_free_path_1e-16_ohm_m2": 9.78, "lowest_plasma_frequency_eV": 6.92, "highest_plasma_frequency_eV": 7.36, "resistivity_times_mean_free_path_along_best_axis_1e-16_ohm_m2": 9.2, "resistivity_times_mean_free_path_along_worst_axis_1e-16_ohm_m2": 10.1}, "ground_state": {"method": "r²SCAN", "program": "dft", "energy_above_hull_meV_per_atom": 93, "magnetic_order": "none"}, "notes_on_the_results": {"notes": ["The plasma frequency is 6.92 eV in the ab plane and 7.36 along c, with a root mean square of 7.07. On their own k-mesh, these sums have 0.30 states per eV and atom at the Fermi level.", "The resistivity times λ is 10.1 × 10⁻¹⁶ Ω m² in the ab plane and 9.20 along c, with a harmonic mean of 9.78."]}, "run_times": {"this_property": ["r²SCAN single point with band energies, 2 runs (7 atoms, 8×8×8 k-mesh): 11 s (bands at 75 k-points) and 16 s (bands at 196 k-points) on 4 vCPUs (AMD EPYC).", "r²SCAN single point with band energies, 8 runs (7 atoms, 8×8×8 k-mesh): from 8 s (bands at 453 k-points) to 18 s (bands at 1,805 k-points) on 16 vCPUs (AMD EPYC), summing to 1.7 min.", "BoltzTraP2, band interpolation and Boltzmann transport, 4 runs (7 atoms, 3 bands): from 8 s (196 irreducible k-points) to 17 s (1,269 irreducible k-points) on 4 vCPUs, summing to 46 s.", "BoltzTraP2, band interpolation and Boltzmann transport (7 atoms, 3 bands, 3,610 irreducible k-points): 60 s on 32 vCPUs (Intel Xeon).", "Together these used 64 vCPU-minutes."]}}